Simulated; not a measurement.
{"material": "amorphous Hf₀.₅Sc₀.₅O₁.₂₇N₀.₃₂ on GaN", "family": "amorphous insulators on GaN and silicon carbide", "design": {"channel": "GaN", "host": "Sc", "guest": "Hf", "share": 0.5, "nitrogen": 0.2}, "what": "one periodic stack of amorphous Hf₀.₅Sc₀.₅O₁.₂₇N₀.₃₂ and GaN(0001), with two interfaces", "formula": "Ga120Hf21Sc21H18N135O60", "method": "Quenched from the melt with the learned potential PET-MAD, and partly relaxed in r²SCAN with the channel's inner planes held. The barriers use this stack's line-up, HSE06 edges for the channel, and dielectric-dependent PBE0 edges for the vibrating glass. The channel is two mirrored halves, whose backs are capped with hydrogen and face each other across a gap.", "check_against_measurements": {"summary": "Barriers for holes were compared with 18 photoemission values from three groups, mostly of simple oxides on GaN. A change of insulator within one group's values was 0.63 eV off, against 1.03 eV for predicting no change, but among the metal oxides alone it was hardly better than predicting no change. Barriers for electrons failed the same check (1.6 eV off, no better than no change), and oxynitrides, the interface's own dipole and the other properties are unchecked.", "properties": {"barrier for holes": {"bar": "missed, with an error in a change of 0.63 eV, where 0.5 was allowed and predicting no change gives 1.03", "least_change_taken_as_resolved": "0.65 eV"}}, "failed": {"barrier for electrons": "an error in a change of 1.63 eV, against a bar of 0.50 and 1.60 for predicting no change"}}, "known_limit": "Against 12 measured cases on GaN and SiC, ten of this method's conduction edges were within about 0.8 eV, as often high as low. MgO's was about 3 eV too low, and that of an oxide of Al and Ti 1.5 eV too high. So a change in the barrier for electrons between insulators was no better than predicting none.", "caveats": ["By our own rule, a cell is partly crystallised if its cations' strongest Bragg peak is over half a perfect crystal's. Glassy ones have 0.15 to 0.4 of it, and some lie between.", "The hybrid's gaps of these glasses can miss those of real films by about 2 eV either way. Silica's is 9.9 eV against a measured 8.9 (Afanas'ev and Stesmans, 2000), and MgO's barriers on GaN are 2.3 eV for holes and 0.1 for electrons, against a measured 1.2 and 2.8 (Supardan and colleagues, 2019)."], "against_photoemission": "This very pair wasn't compared. In the check's HfO₂ on GaN, the barrier for holes is 0.31 eV above the median of 2 series of measurements (whose values span 1.3 eV). Nitrogen moves the valence edge, and this design may miss by another amount.", "quench_ps": 13.8, "partly_crystallised": false, "strongest_bragg_peak_of_the_cations": 0.21, "barriers_ev": {"electrons": 1.371, "holes": 0.191}, "r2scan_gap_at_one_k_point_ev": 1.992, "largest_force_left_ev_angstrom": 0.133, "structure_from_learned_potential": {"lattice_angstrom": [[9.567, 5.524, 0.0], [-9.567, 5.524, 0.0], [0.0, 0.0, 44.668]], "sites_fractional": [["Ga", 0.0023, 0.5025, 0.6286], ["Ga", 0.1655, 0.8334, 0.6266], ["Ga", 0.0048, 0.0058, 0.6293], ["Ga", 0.1667, 0.3352, 0.6251], ["Ga", 0.3367, 0.6677, 0.6291], ["Ga", 0.3349, 0.167, 0.6259], ["Ga", 0.5011, 0.4988, 0.627], ["Ga", 0.6669, 0.8332, 0.6295], ["Ga", 0.4969, 0.9979, 0.6287], ["Ga", 0.6705, 0.3357, 0.625], ["Ga", 0.8324, 0.6678, 0.6272], ["Ga", 0.832, 0.1685, 0.6267], ["N", 0.1696, 0.667, 0.6143], ["N", 0.3329, 0.9996, 0.6132], ["N", 0.1687, 0.168, 0.6129], ["N", 0.3364, 0.5029, 0.6134], ["N", 0.5011, 0.8336, 0.6142], ["N", 0.5013, 0.3328, 0.6125], ["N", 0.6664, 0.6681, 0.6134], ["N", 0.8347, 0.0007, 0.6146], ["N", 0.6629, 0.1633, 0.6133], ["N", 0.8383, 0.5041, 0.6131], ["N", 0.9991, 0.837, 0.614], ["N", 0.9983, 0.3354, 0.6131], ["Ga", 0.1673, 0.6663, 0.5702], ["Ga", 0.3338, 0.9999, 0.5696], ["Ga", 0.1664, 0.1661, 0.5694], ["Ga", 0.3344, 0.5013, 0.5697], ["Ga", 0.5003, 0.8332, 0.5704], ["Ga", 0.4999, 0.3334, 0.5692], ["Ga", 0.6667, 0.6673, 0.5699], ["Ga", 0.8335, 0.9994, 0.5705], ["Ga", 0.6657, 0.1653, 0.5696], ["Ga", 0.8348, 0.5012, 0.5695], ["Ga", 0.9997, 0.8342, 0.5701], ["Ga", 0.9994, 0.3339, 0.5695], ["N", 0.0, 0.5, 0.5557], ["N", 0.1667, 0.8333, 0.5557], ["N", 0.0, 0.0, 0.5557], ["N", 0.1667, 0.3333, 0.5557], ["N", 0.3333, 0.6667, 0.5557], ["N", 0.3333, 0.1667, 0.5557], ["N", 0.5, 0.5, 0.5557], ["N", 0.6667, 0.8333, 0.5557], ["N", 0.5, 0.0, 0.5557], ["N", 0.6667, 0.3333, 0.5557], ["N", 0.8333, 0.6667, 0.5557], ["N", 0.8333, 0.1667, 0.5557], ["Ga", 0.0, 0.5, 0.5118], ["Ga", 0.1667, 0.8333, 0.5118], ["Ga", 0.0, 0.0, 0.5118], ["Ga", 0.1667, 0.3333, 0.5118], ["Ga", 0.3333, 0.6667, 0.5118], ["Ga", 0.3333, 0.1667, 0.5118], ["Ga", 0.5, 0.5, 0.5118], ["Ga", 0.6667, 0.8333, 0.5118], ["Ga", 0.5, 0.0, 0.5118], ["Ga", 0.6667, 0.3333, 0.5118], ["Ga", 0.8333, 0.6667, 0.5118], ["Ga", 0.8333, 0.1667, 0.5118], ["N", 0.1667, 0.6667, 0.4975], ["N", 0.3333, 1.0, 0.4975], ["N", 0.1667, 0.1667, 0.4975], ["N", 0.3333, 0.5, 0.4975], ["N", 0.5, 0.8333, 0.4975], ["N", 0.5, 0.3333, 0.4975], ["N", 0.6667, 0.6667, 0.4975], ["N", 0.8333, 1.0, 0.4975], ["N", 0.6667, 0.1667, 0.4975], ["N", 0.8333, 0.5, 0.4975], ["N", 0.0, 0.8333, 0.4975], ["N", 1.0, 0.3333, 0.4975], ["Ga", 0.1667, 0.6667, 0.4537], ["Ga", 0.3333, 1.0, 0.4537], ["Ga", 0.1667, 0.1667, 0.4537], ["Ga", 0.3333, 0.5, 0.4537], ["Ga", 0.5, 0.8333, 0.4537], ["Ga", 0.5, 0.3333, 0.4537], ["Ga", 0.6667, 0.6667, 0.4537], ["Ga", 0.8333, 1.0, 0.4537], ["Ga", 0.6667, 0.1667, 0.4537], ["Ga", 0.8333, 0.5, 0.4537], ["Ga", 0.0, 0.8333, 0.4537], ["Ga", 1.0, 0.3333, 0.4537], ["N", 0.0, 0.5, 0.4394], ["N", 0.1667, 0.8333, 0.4394], ["N", 0.0, 0.0, 0.4394], ["N", 0.1667, 0.3333, 0.4394], ["N", 0.3333, 0.6667, 0.4394], ["N", 0.3333, 0.1667, 0.4394], ["N", 0.5, 0.5, 0.4394], ["N", 0.6667, 0.8333, 0.4394], ["N", 0.5, 0.0, 0.4394], ["N", 0.6667, 0.3333, 0.4394], ["N", 0.8333, 0.6667, 0.4394], ["N", 0.8333, 0.1667, 0.4394], ["Ga", 0.0, 0.5, 0.3956], ["Ga", 0.1667, 0.8333, 0.3956], ["Ga", 0.0, 0.0, 0.3956], ["Ga", 0.1667, 0.3333, 0.3956], ["Ga", 0.3333, 0.6667, 0.3956], ["Ga", 0.3333, 0.1667, 0.3956], ["Ga", 0.5, 0.5, 0.3956], ["Ga", 0.6667, 0.8333, 0.3956], ["Ga", 0.5, 0.0, 0.3956], ["Ga", 0.6667, 0.3333, 0.3956], ["Ga", 0.8333, 0.6667, 0.3956], ["Ga", 0.8333, 0.1667, 0.3956], ["N", 0.1667, 0.6667, 0.3812], ["N", 0.3333, 1.0, 0.3812], ["N", 0.1667, 0.1667, 0.3812], ["N", 0.3333, 0.5, 0.3812], ["N", 0.5, 0.8333, 0.3812], ["N", 0.5, 0.3333, 0.3812], ["N", 0.6667, 0.6667, 0.3812], ["N", 0.8333, 1.0, 0.3812], ["N", 0.6667, 0.1667, 0.3812], ["N", 0.8333, 0.5, 0.3812], ["N", 0.0, 0.8333, 0.3812], ["N", 1.0, 0.3333, 0.3812], ["H", 0.3333, 1.0, 0.3584], ["H", 0.1667, 0.1667, 0.3584], ["H", 0.3333, 0.5, 0.3584], ["H", 0.5, 0.8333, 0.3584], ["H", 0.6667, 0.6667, 0.3584], ["H", 0.6667, 0.1667, 0.3584], ["H", 0.8333, 0.5, 0.3584], ["H", 0.0, 0.8333, 0.3584], ["H", 1.0, 0.3333, 0.3584], ["Ga", 0.0003, 0.5047, 0.001], ["Ga", 0.1626, 0.8365, 0.9967], ["Ga", 0.9993, 0.9976, 0.9998], ["Ga", 0.1634, 0.3332, 0.0007], ["Ga", 0.3328, 0.6691, 0.0006], ["Ga", 0.334, 0.1677, 0.0016], ["Ga", 0.4961, 0.5001, 0.0015], ["Ga", 0.6684, 0.8368, 0.0005], ["Ga", 0.4982, 0.002, 0.9983], ["Ga", 0.6642, 0.3335, 0.9994], ["Ga", 0.831, 0.667, 0.0004], ["Ga", 0.8312, 0.1687, 0.0009], ["N", 0.1669, 0.6726, 0.014], ["N", 0.3309, 0.9981, 0.0135], ["N", 0.1643, 0.1657, 0.0142], ["N", 0.3297, 0.5011, 0.0146], ["N", 0.5009, 0.8371, 0.0138], ["N", 0.5002, 0.3347, 0.0152], ["N", 0.6647, 0.6683, 0.0141], ["N", 0.8351, 0.0036, 0.0143], ["N", 0.6639, 0.167, 0.0137], ["N", 0.8309, 0.5, 0.014], ["N", 0.998, 0.8319, 0.0143], ["N", 0.9977, 0.3352, 0.0144], ["Ga", 0.167, 0.6683, 0.0578], ["Ga", 0.3328, 0.9988, 0.0576], ["Ga", 0.1661, 0.1663, 0.0582], ["Ga", 0.3328, 0.5003, 0.0584], ["Ga", 0.5003, 0.8343, 0.0579], ["Ga", 0.5005, 0.3334, 0.0585], ["Ga", 0.6667, 0.6671, 0.0582], ["Ga", 0.834, 0.0005, 0.0582], ["Ga", 0.6658, 0.1665, 0.0579], ["Ga", 0.8328, 0.4998, 0.0581], ["Ga", 0.0005, 0.8332, 0.0579], ["Ga", 0.9999, 0.3336, 0.0583], ["N", 0.0, 0.5, 0.0725], ["N", 0.1667, 0.8333, 0.0725], ["N", 0.0, 0.0, 0.0725], ["N", 0.1667, 0.3333, 0.0725], ["N", 0.3333, 0.6667, 0.0725], ["N", 0.3333, 0.1667, 0.0725], ["N", 0.5, 0.5, 0.0725], ["N", 0.6667, 0.8333, 0.0725], ["N", 0.5, 0.0, 0.0725], ["N", 0.6667, 0.3333, 0.0725], ["N", 0.8333, 0.6667, 0.0725], ["N", 0.8333, 0.1667, 0.0725], ["Ga", 0.0, 0.5, 0.1163], ["Ga", 0.1667, 0.8333, 0.1163], ["Ga", 0.0, 0.0, 0.1163], ["Ga", 0.1667, 0.3333, 0.1163], ["Ga", 0.3333, 0.6667, 0.1163], ["Ga", 0.3333, 0.1667, 0.1163], ["Ga", 0.5, 0.5, 0.1163], ["Ga", 0.6667, 0.8333, 0.1163], ["Ga", 0.5, 0.0, 0.1163], ["Ga", 0.6667, 0.3333, 0.1163], ["Ga", 0.8333, 0.6667, 0.1163], ["Ga", 0.8333, 0.1667, 0.1163], ["N", 0.1667, 0.6667, 0.1306], ["N", 0.3333, 1.0, 0.1306], ["N", 0.1667, 0.1667, 0.1306], ["N", 0.3333, 0.5, 0.1306], ["N", 0.5, 0.8333, 0.1306], ["N", 0.5, 0.3333, 0.1306], ["N", 0.6667, 0.6667, 0.1306], ["N", 0.8333, 1.0, 0.1306], ["N", 0.6667, 0.1667, 0.1306], ["N", 0.8333, 0.5, 0.1306], ["N", 0.0, 0.8333, 0.1306], ["N", 1.0, 0.3333, 0.1306], ["Ga", 0.1667, 0.6667, 0.1744], ["Ga", 0.3333, 1.0, 0.1744], ["Ga", 0.1667, 0.1667, 0.1744], ["Ga", 0.3333, 0.5, 0.1744], ["Ga", 0.5, 0.8333, 0.1744], ["Ga", 0.5, 0.3333, 0.1744], ["Ga", 0.6667, 0.6667, 0.1744], ["Ga", 0.8333, 1.0, 0.1744], ["Ga", 0.6667, 0.1667, 0.1744], ["Ga", 0.8333, 0.5, 0.1744], ["Ga", 0.0, 0.8333, 0.1744], ["Ga", 1.0, 0.3333, 0.1744], ["N", 0.0, 0.5, 0.1888], ["N", 0.1667, 0.8333, 0.1888], ["N", 0.0, 0.0, 0.1888], ["N", 0.1667, 0.3333, 0.1888], ["N", 0.3333, 0.6667, 0.1888], ["N", 0.3333, 0.1667, 0.1888], ["N", 0.5, 0.5, 0.1888], ["N", 0.6667, 0.8333, 0.1888], ["N", 0.5, 0.0, 0.1888], ["N", 0.6667, 0.3333, 0.1888], ["N", 0.8333, 0.6667, 0.1888], ["N", 0.8333, 0.1667, 0.1888], ["Ga", 0.0, 0.5, 0.2326], ["Ga", 0.1667, 0.8333, 0.2326], ["Ga", 0.0, 0.0, 0.2326], ["Ga", 0.1667, 0.3333, 0.2326], ["Ga", 0.3333, 0.6667, 0.2326], ["Ga", 0.3333, 0.1667, 0.2326], ["Ga", 0.5, 0.5, 0.2326], ["Ga", 0.6667, 0.8333, 0.2326], ["Ga", 0.5, 0.0, 0.2326], ["Ga", 0.6667, 0.3333, 0.2326], ["Ga", 0.8333, 0.6667, 0.2326], ["Ga", 0.8333, 0.1667, 0.2326], ["N", 0.1667, 0.6667, 0.2469], ["N", 0.3333, 1.0, 0.2469], ["N", 0.1667, 0.1667, 0.2469], ["N", 0.3333, 0.5, 0.2469], ["N", 0.5, 0.8333, 0.2469], ["N", 0.5, 0.3333, 0.2469], ["N", 0.6667, 0.6667, 0.2469], ["N", 0.8333, 1.0, 0.2469], ["N", 0.6667, 0.1667, 0.2469], ["N", 0.8333, 0.5, 0.2469], ["N", 0.0, 0.8333, 0.2469], ["N", 1.0, 0.3333, 0.2469], ["H", 0.3333, 1.0, 0.2697], ["H", 0.1667, 0.1667, 0.2697], ["H", 0.3333, 0.5, 0.2697], ["H", 0.5, 0.8333, 0.2697], ["H", 0.6667, 0.6667, 0.2697], ["H", 0.6667, 0.1667, 0.2697], ["H", 0.8333, 0.5, 0.2697], ["H", 0.0, 0.8333, 0.2697], ["H", 1.0, 0.3333, 0.2697], ["O", 0.4041, 0.9175, 0.7253], ["O", 0.2761, 0.6219, 0.8521], ["Hf", 0.6622, 0.6518, 0.6945], ["O", 0.472, 0.401, 0.9056], ["Sc", 0.5097, 0.8273, 0.9347], ["O", 0.4794, 0.9008, 0.8488], ["O", 0.1555, 0.775, 0.8306], ["Hf", 0.648, 0.621, 0.8676], ["O", 0.8258, 0.1728, 0.6683], ["O", 0.1925, 0.9415, 0.7797], ["Sc", 0.3151, 0.3155, 0.9387], ["N", 0.6638, 0.8321, 0.6726], ["O", 0.4993, 0.1704, 0.9039], ["O", 0.8789, 0.5076, 0.7222], ["Sc", 0.2757, 0.8149, 0.8688], ["O", 0.5735, 0.7329, 0.8966], ["O", 0.4658, 0.9873, 0.7834], ["Sc", 0.7014, 0.4217, 0.7478], ["N", 0.0524, 0.695, 0.8984], ["Hf", 0.6179, 0.3935, 0.8158], ["Hf", 0.7405, 0.8658, 0.7485], ["O", 0.8318, 0.3614, 0.9063], ["O", 0.768, 0.6053, 0.9018], ["Sc", 0.6657, 0.1947, 0.9275], ["Sc", 0.257, 0.8061, 0.7578], ["O", 0.349, 0.836, 0.9106], ["Hf", 0.3921, 0.24, 0.8754], ["O", 0.6784, 0.863, 0.9589], ["O", 0.1386, 0.1521, 0.7726], ["Sc", 0.827, 0.3278, 0.6939], ["O", 0.6805, 0.2773, 0.8333], ["O", 0.1612, 0.4996, 0.9118], ["O", 0.6364, 0.2372, 0.72], ["N", 0.1219, 0.8316, 0.7251], ["Hf", 0.3124, 0.5264, 0.7597], ["O", 0.023, 0.5152, 0.9597], ["O", 0.9837, 0.1884, 0.9077], ["Hf", 0.175, 0.4911, 0.6958], ["O", 0.3762, 0.4042, 0.7815], ["N", 0.6997, 0.9608, 0.7832], ["Sc", 0.8412, 0.0233, 0.6889], ["O", 0.9917, 0.3322, 0.7193], ["O", 0.5528, 0.7149, 0.7279], ["N", 0.6799, 0.7892, 0.8391], ["Hf", 0.1539, 0.4369, 0.8707], ["O", 0.9677, 0.174, 0.8065], ["Hf", 0.9575, 0.7865, 0.9285], ["N", 0.2058, 0.6125, 0.7325], ["O", 0.6807, 0.9948, 0.7223], ["Sc", 0.9861, 0.6856, 0.6956], ["O", 0.0212, 0.0475, 0.671], ["Sc", 0.0619, 0.0969, 0.8799], ["Sc", 0.1986, 0.2135, 0.6927], ["Hf", 0.1559, 0.5917, 0.8137], ["O", 0.973, 0.9657, 0.9585], ["O", 0.2339, 0.1405, 0.9061], ["O", 0.1737, 0.3465, 0.6658], ["Sc", 0.003, 0.346, 0.9365], ["O", 0.835, 0.1759, 0.958], ["O", 0.3422, 0.6911, 0.959], ["Hf", 0.6388, 0.9064, 0.8704], ["O", 0.4841, 0.4808, 0.9604], ["N", 0.7946, 0.5805, 0.8427], ["O", 0.3391, 0.1674, 0.6685], ["Hf", 0.892, 0.5239, 0.8773], ["N", 0.8195, 0.2711, 0.7711], ["O", 0.1501, 0.8315, 0.6676], ["N", 0.0318, 0.9837, 0.8371], ["O", 0.2675, 0.3997, 0.7203], ["Hf", 0.1727, 0.6779, 0.9344], ["O", 0.3419, 0.6639, 0.6721], ["Hf", 0.2877, 0.9707, 0.698], ["O", 0.0385, 0.6326, 0.7833], ["Sc", 0.3383, 0.0264, 0.9323], ["O", 0.8258, 0.667, 0.6688], ["O", 0.6624, 0.3354, 0.9575], ["O", 0.0098, 0.5069, 0.6711], ["Sc", 0.8456, 0.256, 0.823], ["O", 0.6757, 0.0097, 0.9109], ["Hf", 0.6334, 0.1118, 0.7562], ["O", 0.8869, 0.8544, 0.7805], ["Hf", 0.498, 0.8351, 0.6966], ["O", 0.7418, 0.5399, 0.7843], ["Hf", 0.8489, 0.0157, 0.9345], ["N", 0.1474, 0.8381, 0.9531], ["O", 0.9319, 0.0389, 0.7328], ["Hf", 0.2045, 0.9842, 0.8247], ["N", 0.2059, 0.2905, 0.8591], ["Sc", 0.981, 0.2131, 0.762], ["O", 0.5, 0.0126, 0.9556], ["O", 0.554, 0.27, 0.7747], ["Hf", 0.8518, 0.9616, 0.818], ["Hf", 0.512, 0.863, 0.8059], ["O", 0.5204, 0.4853, 0.6677], ["O", 0.7979, 0.0729, 0.849], ["Sc", 0.3503, 0.2182, 0.7673], ["Sc", 0.5272, 0.3176, 0.6897], ["O", 0.4618, 0.9686, 0.67], ["O", 0.5134, 0.431, 0.8488], ["N", 0.9963, 0.441, 0.8459], ["N", 0.2659, 0.1176, 0.7244], ["Sc", 0.0045, 0.4802, 0.7527], ["O", 0.8171, 0.6562, 0.9583], ["N", 0.3476, 0.6968, 0.788], ["O", 0.3029, 0.0137, 0.8641], ["N", 0.1302, 0.4244, 0.7834], ["Sc", 0.1922, 0.2713, 0.8119], ["Sc", 0.6414, 0.4863, 0.9373], ["O", 0.338, 0.1703, 0.9602], ["O", 0.9055, 0.9119, 0.9031], ["O", 0.1555, 0.3241, 0.9591], ["O", 0.3413, 0.1928, 0.8174], ["Sc", 0.9054, 0.6897, 0.8057], ["Hf", 0.0709, 0.9615, 0.7478], ["O", 0.6853, 0.3416, 0.6659], ["O", 0.827, 0.7696, 0.7222], ["O", 0.5937, 0.4708, 0.7204]]}, "structure_after_r2scan": {"lattice_angstrom": [[9.567, 5.524, 0.0], [-9.567, 5.524, 0.0], [0.0, 0.0, 44.668]], "sites_fractional": [["Ga", 0.003, 0.4987, 0.6296], ["Ga", 0.1634, 0.8288, 0.6274], ["Ga", 0.0025, 0.001, 0.6286], ["Ga", 0.1673, 0.3328, 0.6255], ["Ga", 0.3357, 0.6636, 0.6298], ["Ga", 0.3352, 0.1629, 0.6255], ["Ga", 0.5007, 0.4947, 0.6274], ["Ga", 0.665, 0.8275, 0.63], ["Ga", 0.4953, 0.9929, 0.6291], ["Ga", 0.6721, 0.3334, 0.6249], ["Ga", 0.8312, 0.6637, 0.6279], ["Ga", 0.8314, 0.1645, 0.6272], ["N", 0.1693, 0.6637, 0.6147], ["N", 0.3314, 0.9944, 0.6133], ["N", 0.1685, 0.1652, 0.613], ["N", 0.3365, 0.5001, 0.6135], ["N", 0.5, 0.8295, 0.6144], ["N", 0.5019, 0.3296, 0.6125], ["N", 0.6657, 0.6637, 0.6135], ["N", 0.8328, 0.9967, 0.6146], ["N", 0.6624, 0.1596, 0.6135], ["N", 0.8401, 0.5021, 0.6133], ["N", 0.9979, 0.8327, 0.614], ["N", 0.9985, 0.3319, 0.6135], ["Ga", 0.1673, 0.6659, 0.5706], ["Ga", 0.3335, 0.9989, 0.5698], ["Ga", 0.1664, 0.166, 0.5696], ["Ga", 0.3345, 0.5012, 0.57], ["Ga", 0.5001, 0.8326, 0.5707], ["Ga", 0.5002, 0.3333, 0.5693], ["Ga", 0.6667, 0.6669, 0.5702], ["Ga", 0.8329, 0.9989, 0.5706], ["Ga", 0.6655, 0.1647, 0.5699], ["Ga", 0.8354, 0.5014, 0.5698], ["Ga", 0.9995, 0.8335, 0.5703], ["Ga", 0.9994, 0.3336, 0.5699], ["N", 0.0, 0.5, 0.5557], ["N", 0.1667, 0.8333, 0.5557], ["N", 0.0, 0.0, 0.5557], ["N", 0.1667, 0.3333, 0.5557], ["N", 0.3333, 0.6667, 0.5557], ["N", 0.3333, 0.1667, 0.5557], ["N", 0.5, 0.5, 0.5557], ["N", 0.6667, 0.8333, 0.5557], ["N", 0.5, 0.0, 0.5557], ["N", 0.6667, 0.3333, 0.5557], ["N", 0.8333, 0.6667, 0.5557], ["N", 0.8333, 0.1667, 0.5557], ["Ga", 0.0, 0.5, 0.5118], ["Ga", 0.1667, 0.8333, 0.5118], ["Ga", 0.0, 0.0, 0.5118], ["Ga", 0.1667, 0.3333, 0.5118], ["Ga", 0.3333, 0.6667, 0.5118], ["Ga", 0.3333, 0.1667, 0.5118], ["Ga", 0.5, 0.5, 0.5118], ["Ga", 0.6667, 0.8333, 0.5118], ["Ga", 0.5, 0.0, 0.5118], ["Ga", 0.6667, 0.3333, 0.5118], ["Ga", 0.8333, 0.6667, 0.5118], ["Ga", 0.8333, 0.1667, 0.5118], ["N", 0.1667, 0.6667, 0.4975], ["N", 0.3333, 1.0, 0.4975], ["N", 0.1667, 0.1667, 0.4975], ["N", 0.3333, 0.5, 0.4975], ["N", 0.5, 0.8333, 0.4975], ["N", 0.5, 0.3333, 0.4975], ["N", 0.6667, 0.6667, 0.4975], ["N", 0.8333, 1.0, 0.4975], ["N", 0.6667, 0.1667, 0.4975], ["N", 0.8333, 0.5, 0.4975], ["N", 0.0, 0.8333, 0.4975], ["N", 1.0, 0.3333, 0.4975], ["Ga", 0.1667, 0.6667, 0.4537], ["Ga", 0.3333, 1.0, 0.4537], ["Ga", 0.1667, 0.1667, 0.4537], ["Ga", 0.3333, 0.5, 0.4537], ["Ga", 0.5, 0.8333, 0.4537], ["Ga", 0.5, 0.3333, 0.4537], ["Ga", 0.6667, 0.6667, 0.4537], ["Ga", 0.8333, 1.0, 0.4537], ["Ga", 0.6667, 0.1667, 0.4537], ["Ga", 0.8333, 0.5, 0.4537], ["Ga", 0.0, 0.8333, 0.4537], ["Ga", 1.0, 0.3333, 0.4537], ["N", 0.0, 0.5, 0.4394], ["N", 0.1667, 0.8333, 0.4394], ["N", 0.0, 0.0, 0.4394], ["N", 0.1667, 0.3333, 0.4394], ["N", 0.3333, 0.6667, 0.4394], ["N", 0.3333, 0.1667, 0.4394], ["N", 0.5, 0.5, 0.4394], ["N", 0.6667, 0.8333, 0.4394], ["N", 0.5, 0.0, 0.4394], ["N", 0.6667, 0.3333, 0.4394], ["N", 0.8333, 0.6667, 0.4394], ["N", 0.8333, 0.1667, 0.4394], ["Ga", 0.0, 0.5, 0.3956], ["Ga", 0.1667, 0.8333, 0.3956], ["Ga", 0.0, 0.0, 0.3956], ["Ga", 0.1667, 0.3333, 0.3956], ["Ga", 0.3333, 0.6667, 0.3956], ["Ga", 0.3333, 0.1667, 0.3956], ["Ga", 0.5, 0.5, 0.3956], ["Ga", 0.6667, 0.8333, 0.3956], ["Ga", 0.5, 0.0, 0.3956], ["Ga", 0.6667, 0.3333, 0.3956], ["Ga", 0.8333, 0.6667, 0.3956], ["Ga", 0.8333, 0.1667, 0.3956], ["N", 0.1667, 0.6667, 0.3812], ["N", 0.3333, 1.0, 0.3812], ["N", 0.1667, 0.1667, 0.3812], ["N", 0.3333, 0.5, 0.3812], ["N", 0.5, 0.8333, 0.3812], ["N", 0.5, 0.3333, 0.3812], ["N", 0.6667, 0.6667, 0.3812], ["N", 0.8333, 1.0, 0.3812], ["N", 0.6667, 0.1667, 0.3812], ["N", 0.8333, 0.5, 0.3812], ["N", 0.0, 0.8333, 0.3812], ["N", 1.0, 0.3333, 0.3812], ["H", 0.3333, 1.0, 0.3584], ["H", 0.1667, 0.1667, 0.3584], ["H", 0.3333, 0.5, 0.3584], ["H", 0.5, 0.8333, 0.3584], ["H", 0.6667, 0.6667, 0.3584], ["H", 0.6667, 0.1667, 0.3584], ["H", 0.8333, 0.5, 0.3584], ["H", 0.0, 0.8333, 0.3584], ["H", 1.0, 0.3333, 0.3584], ["Ga", 0.0015, 0.5056, 0.0018], ["Ga", 0.1634, 0.8377, 0.9971], ["Ga", 0.9997, 0.9985, 0.9999], ["Ga", 0.1642, 0.3338, 0.0009], ["Ga", 0.3343, 0.6703, 0.001], ["Ga", 0.335, 0.168, 0.0016], ["Ga", 0.4967, 0.5003, 0.0018], ["Ga", 0.6694, 0.8382, 0.0005], ["Ga", 0.4993, 0.0033, 0.9981], ["Ga", 0.6649, 0.3344, 0.9996], ["Ga", 0.8317, 0.6678, 0.0007], ["Ga", 0.8323, 0.1694, 0.0011], ["N", 0.1684, 0.6738, 0.0145], ["N", 0.3323, 0.999, 0.0138], ["N", 0.1654, 0.1663, 0.0144], ["N", 0.3304, 0.5017, 0.015], ["N", 0.5024, 0.8387, 0.0141], ["N", 0.5009, 0.335, 0.0155], ["N", 0.6654, 0.6694, 0.0143], ["N", 0.8359, 0.0045, 0.0146], ["N", 0.6651, 0.168, 0.0139], ["N", 0.8318, 0.5009, 0.0144], ["N", 0.9984, 0.8329, 0.0146], ["N", 0.9986, 0.3358, 0.0149], ["Ga", 0.1673, 0.6687, 0.0579], ["Ga", 0.333, 0.9988, 0.0575], ["Ga", 0.1663, 0.1662, 0.058], ["Ga", 0.3327, 0.5003, 0.0584], ["Ga", 0.5005, 0.8347, 0.0577], ["Ga", 0.5004, 0.3333, 0.0585], ["Ga", 0.6668, 0.6673, 0.0581], ["Ga", 0.834, 0.0006, 0.0581], ["Ga", 0.6658, 0.1665, 0.0578], ["Ga", 0.8328, 0.4999, 0.0581], ["Ga", 0.0005, 0.8333, 0.0579], ["Ga", 0.9999, 0.3336, 0.0584], ["N", 0.0, 0.5, 0.0725], ["N", 0.1667, 0.8333, 0.0725], ["N", 0.0, 0.0, 0.0725], ["N", 0.1667, 0.3333, 0.0725], ["N", 0.3333, 0.6667, 0.0725], ["N", 0.3333, 0.1667, 0.0725], ["N", 0.5, 0.5, 0.0725], ["N", 0.6667, 0.8333, 0.0725], ["N", 0.5, 0.0, 0.0725], ["N", 0.6667, 0.3333, 0.0725], ["N", 0.8333, 0.6667, 0.0725], ["N", 0.8333, 0.1667, 0.0725], ["Ga", 0.0, 0.5, 0.1163], ["Ga", 0.1667, 0.8333, 0.1163], ["Ga", 0.0, 0.0, 0.1163], ["Ga", 0.1667, 0.3333, 0.1163], ["Ga", 0.3333, 0.6667, 0.1163], ["Ga", 0.3333, 0.1667, 0.1163], ["Ga", 0.5, 0.5, 0.1163], ["Ga", 0.6667, 0.8333, 0.1163], ["Ga", 0.5, 0.0, 0.1163], ["Ga", 0.6667, 0.3333, 0.1163], ["Ga", 0.8333, 0.6667, 0.1163], ["Ga", 0.8333, 0.1667, 0.1163], ["N", 0.1667, 0.6667, 0.1306], ["N", 0.3333, 1.0, 0.1306], ["N", 0.1667, 0.1667, 0.1306], ["N", 0.3333, 0.5, 0.1306], ["N", 0.5, 0.8333, 0.1306], ["N", 0.5, 0.3333, 0.1306], ["N", 0.6667, 0.6667, 0.1306], ["N", 0.8333, 1.0, 0.1306], ["N", 0.6667, 0.1667, 0.1306], ["N", 0.8333, 0.5, 0.1306], ["N", 0.0, 0.8333, 0.1306], ["N", 1.0, 0.3333, 0.1306], ["Ga", 0.1667, 0.6667, 0.1744], ["Ga", 0.3333, 1.0, 0.1744], ["Ga", 0.1667, 0.1667, 0.1744], ["Ga", 0.3333, 0.5, 0.1744], ["Ga", 0.5, 0.8333, 0.1744], ["Ga", 0.5, 0.3333, 0.1744], ["Ga", 0.6667, 0.6667, 0.1744], ["Ga", 0.8333, 1.0, 0.1744], ["Ga", 0.6667, 0.1667, 0.1744], ["Ga", 0.8333, 0.5, 0.1744], ["Ga", 0.0, 0.8333, 0.1744], ["Ga", 1.0, 0.3333, 0.1744], ["N", 0.0, 0.5, 0.1888], ["N", 0.1667, 0.8333, 0.1888], ["N", 0.0, 0.0, 0.1888], ["N", 0.1667, 0.3333, 0.1888], ["N", 0.3333, 0.6667, 0.1888], ["N", 0.3333, 0.1667, 0.1888], ["N", 0.5, 0.5, 0.1888], ["N", 0.6667, 0.8333, 0.1888], ["N", 0.5, 0.0, 0.1888], ["N", 0.6667, 0.3333, 0.1888], ["N", 0.8333, 0.6667, 0.1888], ["N", 0.8333, 0.1667, 0.1888], ["Ga", 0.0, 0.5, 0.2326], ["Ga", 0.1667, 0.8333, 0.2326], ["Ga", 0.0, 0.0, 0.2326], ["Ga", 0.1667, 0.3333, 0.2326], ["Ga", 0.3333, 0.6667, 0.2326], ["Ga", 0.3333, 0.1667, 0.2326], ["Ga", 0.5, 0.5, 0.2326], ["Ga", 0.6667, 0.8333, 0.2326], ["Ga", 0.5, 0.0, 0.2326], ["Ga", 0.6667, 0.3333, 0.2326], ["Ga", 0.8333, 0.6667, 0.2326], ["Ga", 0.8333, 0.1667, 0.2326], ["N", 0.1667, 0.6667, 0.2469], ["N", 0.3333, 1.0, 0.2469], ["N", 0.1667, 0.1667, 0.2469], ["N", 0.3333, 0.5, 0.2469], ["N", 0.5, 0.8333, 0.2469], ["N", 0.5, 0.3333, 0.2469], ["N", 0.6667, 0.6667, 0.2469], ["N", 0.8333, 1.0, 0.2469], ["N", 0.6667, 0.1667, 0.2469], ["N", 0.8333, 0.5, 0.2469], ["N", 0.0, 0.8333, 0.2469], ["N", 1.0, 0.3333, 0.2469], ["H", 0.3333, 1.0, 0.2697], ["H", 0.1667, 0.1667, 0.2697], ["H", 0.3333, 0.5, 0.2697], ["H", 0.5, 0.8333, 0.2697], ["H", 0.6667, 0.6667, 0.2697], ["H", 0.6667, 0.1667, 0.2697], ["H", 0.8333, 0.5, 0.2697], ["H", 0.0, 0.8333, 0.2697], ["H", 1.0, 0.3333, 0.2697], ["O", 0.4083, 0.914, 0.7264], ["O", 0.2587, 0.6099, 0.8543], ["Hf", 0.6524, 0.6359, 0.6959], ["O", 0.4707, 0.3985, 0.9069], ["Sc", 0.5124, 0.8252, 0.9342], ["O", 0.4706, 0.893, 0.8499], ["O", 0.156, 0.7725, 0.8315], ["Hf", 0.6592, 0.6282, 0.866], ["O", 0.8265, 0.1652, 0.6687], ["O", 0.1814, 0.924, 0.782], ["Sc", 0.3141, 0.3144, 0.939], ["N", 0.6595, 0.8205, 0.673], ["O", 0.5011, 0.1711, 0.9038], ["O", 0.8721, 0.4985, 0.7226], ["Sc", 0.2675, 0.8076, 0.8705], ["O", 0.5791, 0.7417, 0.8979], ["O", 0.4625, 0.9775, 0.7844], ["Sc", 0.6928, 0.3982, 0.7491], ["N", 0.0553, 0.698, 0.8997], ["Hf", 0.559, 0.3538, 0.8117], ["Hf", 0.7421, 0.8574, 0.7489], ["O", 0.8346, 0.3658, 0.9075], ["O", 0.7688, 0.6057, 0.9027], ["Sc", 0.6664, 0.1963, 0.9276], ["Sc", 0.2617, 0.8073, 0.7599], ["O", 0.3504, 0.836, 0.9118], ["Hf", 0.3935, 0.2422, 0.8759], ["O", 0.6812, 0.8677, 0.9594], ["O", 0.1525, 0.1589, 0.7714], ["Sc", 0.8273, 0.3217, 0.6942], ["O", 0.6624, 0.2738, 0.8288], ["O", 0.1598, 0.5002, 0.9127], ["O", 0.6319, 0.2242, 0.7183], ["N", 0.1235, 0.8258, 0.7266], ["Hf", 0.3069, 0.5299, 0.7635], ["O", 0.0264, 0.5173, 0.9609], ["O", 0.9862, 0.195, 0.9071], ["Hf", 0.175, 0.4795, 0.6974], ["O", 0.3791, 0.4106, 0.7862], ["N", 0.6945, 0.9519, 0.7822], ["Sc", 0.8346, 0.0113, 0.6892], ["O", 0.9934, 0.3275, 0.7198], ["O", 0.5509, 0.7055, 0.7281], ["N", 0.6717, 0.7938, 0.8385], ["Hf", 0.1351, 0.4233, 0.8722], ["O", 0.9611, 0.1701, 0.8049], ["Hf", 0.9582, 0.7883, 0.9294], ["N", 0.2098, 0.6075, 0.7332], ["O", 0.6795, 0.9837, 0.7215], ["Sc", 0.9758, 0.6834, 0.698], ["O", 0.0146, 0.0356, 0.6702], ["Sc", 0.0667, 0.0986, 0.8804], ["Sc", 0.1905, 0.1944, 0.6899], ["Hf", 0.1421, 0.5868, 0.8162], ["O", 0.9717, 0.9675, 0.9589], ["O", 0.236, 0.1444, 0.9071], ["O", 0.1807, 0.3429, 0.6662], ["Sc", 0.002, 0.3489, 0.9373], ["O", 0.8376, 0.1772, 0.9586], ["O", 0.3457, 0.6935, 0.9599], ["Hf", 0.635, 0.9093, 0.8708], ["O", 0.4835, 0.4797, 0.9612], ["N", 0.8176, 0.6146, 0.8451], ["O", 0.3396, 0.1579, 0.6676], ["Hf", 0.8939, 0.533, 0.8783], ["N", 0.8046, 0.264, 0.769], ["O", 0.1424, 0.8219, 0.6683], ["N", 0.0428, 0.0056, 0.836], ["O", 0.2676, 0.3797, 0.7239], ["Hf", 0.1762, 0.6791, 0.9355], ["O", 0.3392, 0.654, 0.6725], ["Hf", 0.2847, 0.9576, 0.6981], ["O", 0.0225, 0.6185, 0.7845], ["Sc", 0.3394, 0.0264, 0.9317], ["O", 0.8184, 0.6581, 0.6692], ["O", 0.6624, 0.3369, 0.9581], ["O", 0.0131, 0.4964, 0.672], ["Sc", 0.8305, 0.2532, 0.8214], ["O", 0.6781, 0.0144, 0.9113], ["Hf", 0.6227, 0.0901, 0.7548], ["O", 0.8826, 0.849, 0.7812], ["Hf", 0.493, 0.8228, 0.6973], ["O", 0.7111, 0.5133, 0.7856], ["Hf", 0.8502, 0.019, 0.9341], ["N", 0.1479, 0.8387, 0.954], ["O", 0.9316, 0.029, 0.7331], ["Hf", 0.2057, 0.9824, 0.8262], ["N", 0.2048, 0.2932, 0.8598], ["Sc", 0.9809, 0.2117, 0.7611], ["O", 0.5014, 0.0167, 0.956], ["O", 0.5129, 0.2511, 0.7701], ["Hf", 0.8509, 0.9628, 0.818], ["Hf", 0.5109, 0.8551, 0.8076], ["O", 0.5173, 0.4749, 0.6678], ["O", 0.7875, 0.0739, 0.8473], ["Sc", 0.3503, 0.2733, 0.7523], ["Sc", 0.5288, 0.3042, 0.6888], ["O", 0.4575, 0.9565, 0.67], ["O", 0.523, 0.4357, 0.8501], ["N", 0.9824, 0.434, 0.8459], ["N", 0.2582, 0.1055, 0.7219], ["Sc", 0.003, 0.4786, 0.7532], ["O", 0.8177, 0.6575, 0.9591], ["N", 0.3395, 0.6932, 0.7905], ["O", 0.286, 0.001, 0.8677], ["N", 0.1215, 0.42, 0.784], ["Sc", 0.1877, 0.2593, 0.8133], ["Sc", 0.6399, 0.4866, 0.9373], ["O", 0.3383, 0.169, 0.9606], ["O", 0.9085, 0.9153, 0.9034], ["O", 0.1543, 0.3233, 0.9598], ["O", 0.3513, 0.1942, 0.8253], ["Sc", 0.883, 0.6718, 0.8032], ["Hf", 0.0804, 0.9621, 0.7497], ["O", 0.6925, 0.3409, 0.6655], ["O", 0.8203, 0.7484, 0.7229], ["O", 0.5734, 0.4446, 0.7218]]}, "definitions": "The barrier for holes is the channel's valence edge less the insulator's, and that for electrons is the insulator's conduction edge less the channel's. By our own rule, the glass's valence edge passes over one filled level for every 20 anions, which in oxides usually puts it 0.2 to 0.7 eV under the highest, and with nitrogen can put it further. Its conduction edge passes over up to as many empty levels that are spread over fewer than ten atoms.", "run_times": ["r²SCAN and HSE06 on the channel's crystal (4 atoms): 11 s on 16 vCPUs (Intel Xeon).", "melt, quench and vibrations of the glass with PET-MAD, 6 runs (104 atoms): 1,824 to 4,767 s each on 4 vCPUs (AMD EPYC).", "r²SCAN relaxation of the glass in the DFT code, 6 runs (104 atoms): 201 to 849 s each on 16 vCPUs (AMD EPYC, Intel Xeon).", "levels of the glass in the DFT code, once with HSE06 and twice with dielectric-dependent PBE0, 6 runs (104 atoms): 426 to 971 s each on 16 vCPUs (AMD EPYC, Intel Xeon).", "melt and quench of the insulator on the channel with PET-MAD, 10 runs (285 atoms): 771 to 1,840 s each on 16 vCPUs (AMD EPYC, Intel Xeon).", "r²SCAN relaxation of the stack in the DFT code, 10 runs (375 atoms): 482 to 1,210 s each on 16 vCPUs (AMD EPYC, Intel Xeon)."]}